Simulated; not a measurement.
{"material": "amorphous SiO₂/largely crystalline HfO₂ with an oxide layer of 75% Mg and 25% Ca", "family": "dipole layers between amorphous silica and largely crystalline hafnia", "design": {"dopant": "Mg", "codopant": "Ca", "share": 25}, "added_cations_1e14_per_cm2": {"Ca": 1.81, "Mg": 5.44}, "method": "Learned potentials made this structure. NEP89 quenched the two films, and PET-MAD relaxed them, and then, with every mass set to 25 u, melted the middle of the stack at 5000 K, held it at 3200 K for 4.5 ps, cooled it to 1400 K in 9 ps and then to 100 K, and relaxed it. r²SCAN at 500 eV (PAW, Γ point, dipole correction) then relaxed it for up to 12 steps, towards 0.12 eV/Å. Atoms tagged 0 stayed where the potentials put them, and those tagged 2 moved as one body. The undoped stacks' and crystalline oxides' values were calculated beforehand in the DFT code, with the same PAW files. A threshold shift is the vacuum step of a blank, which is the same stack with a layer of HfO₂, less this stack's.", "check_against_measurements": "This method missed its check: for six elements, differences between mean shifts were 0.32 V off, where 0.25 was allowed and predicting no change gives 0.44. That supports a large change's direction, and not its size. The other quantities are unchecked. No measured shift was compared for Ca.", "limits": "There is no silicon channel, gate metal or fixed charge, and the layer was put at the interface by hand. The potentials have no explicit long-range electrostatics. PET-MAD's energies favour large dipoles more than r²SCAN's do, so it probably exaggerates differences between layers. The slab's free faces can set its gap. The melt's height is fixed by an assumed volume for each oxide, which the added thickness mostly repeats.", "note": "This is one small glass. Its step scatters from glass to glass by 0.6 to 1.2 V, depending on the layer, so only the mean of many is a prediction. A state's shares are as the DFT code divides it among the atoms, and another division would give other shares.", "zero_of_the_shifts": "The blank only adds HfO₂ to HfO₂, which should shift nothing, yet its vacuum step lies 0.26 ± 0.05 V from that of the stack with no layer, for an unknown cause. So the zero of these shifts is unsure by about that much, and those from the blank were mostly more negative than the measured ones.", "threshold_shift_of_all_cells_V": {"mean": -0.391, "standard_error": 0.074, "cells": 128, "mean_from_the_stack_with_no_layer": -0.126}, "r2SCAN": {"vacuum_step_hafnia_less_silica_eV": -0.096, "slab_gap_eV": 3.802, "highest_filled_state_shares": {"O": 0.95, "Si": 0.0, "Hf": 0.05, "Mg": 0.0, "Ca": 0.0}, "lowest_empty_state_shares": {"O": 0.58, "Si": 0.08, "Hf": 0.11, "Mg": 0.12, "Ca": 0.11}, "threshold_shift_V": -0.931, "largest_force_left_eV_per_angstrom": 0.238, "dopants": {"Ca": {"effective_coordination_number": 5.42, "oxygen_bond_angstrom": 2.371, "share_of_its_oxygens_on_Si": 0.67, "share_of_its_oxygens_on_Hf": 0.58}, "Mg": {"effective_coordination_number": 4.11, "oxygen_bond_angstrom": 2.013, "share_of_its_oxygens_on_Si": 0.7, "share_of_its_oxygens_on_Hf": 0.55}}, "Si_O_Si_bridges": 40, "oxygens_on_one_Si": 17, "O_O_bonds": 0}, "structure_from_the_learned_potentials": {"cell_angstrom": [10.5, 10.5, 28.0], "elements": "O Si O Si O O O O O O Si O Si O O O O Si O Si O O O Si O O Si O O O O Si Si Si O O Si O Si O O O O O O O Si Si Si O Si O Si Si O Si O O O O Si O Si Si O O O O O O Si O O Hf O O O O O O O Hf O O Hf O O Hf Hf Hf Hf O O O O O Hf O O O O O Hf O Hf Hf Hf O Hf O Hf Hf O O O Hf O Hf Hf O O O O Hf O O O O O O Hf O O Hf O O Hf O O Hf Hf O O O O Mg O O Mg Mg Mg O O Mg O O O Mg Ca Ca", "tags": "1000110001011011010110111001100111110001110011100010011110000100000001001121121222111222111222112121122121211221121121122122122221122211211222111111111111111111", "positions_angstrom": [[0.33, 2.88, 10.544], [8.499, 0.38, 6.429], [6.005, 5.307, 8.021], [9.253, 5.872, 6.964], [8.044, 2.183, 11.787], [7.017, 1.094, 9.644], [2.183, 1.842, 8.21], [8.112, 10.235, 7.872], [0.698, 2.908, 6.29], [8.288, 8.537, 10.277], [9.8, 2.844, 7.137], [9.999, 7.058, 13.5], [0.975, 1.85, 9.44], [5.594, 0.103, 7.403], [3.366, 3.34, 12.385], [4.771, 9.21, 15.128], [1.512, 9.627, 7.878], [6.809, 8.761, 10.928], [10.091, 1.973, 8.473], [9.294, 7.398, 9.778], [4.502, 3.844, 9.979], [7.318, 10.379, 5.417], [6.029, 9.226, 9.551], [4.757, 3.344, 11.518], [6.332, 7.485, 11.722], [7.854, 5.862, 6.132], [1.434, 7.113, 6.115], [2.431, 1.054, 12.538], [2.766, 8.193, 9.864], [1.994, 0.681, 5.849], [9.397, 4.352, 7.503], [1.516, 7.987, 10.893], [1.193, 0.23, 11.935], [2.589, 2.349, 13.65], [10.208, 4.586, 12.733], [5.307, 6.623, 15.061], [5.011, 2.874, 6.214], [5.503, 6.865, 5.914], [4.252, 7.87, 5.922], [9.206, 6.229, 10.983], [1.359, 6.539, 11.662], [1.162, 0.483, 10.293], [9.069, 6.907, 8.228], [4.816, 9.271, 5.206], [0.24, 8.072, 9.91], [7.58, 5.406, 14.054], [6.866, 1.191, 11.272], [2.5, 8.381, 8.27], [2.096, 2.129, 6.605], [8.59, 2.023, 6.407], [6.483, 5.464, 15.239], [5.71, 4.23, 5.633], [5.738, 3.947, 8.898], [10.351, 6.097, 12.268], [7.108, 3.855, 9.746], [5.242, 7.941, 16.082], [0.986, 2.465, 14.066], [1.685, 7.072, 7.734], [0.053, 6.23, 5.996], [9.991, 10.393, 6.123], [1.025, 9.971, 6.348], [5.433, 1.865, 11.642], [6.66, 10.376, 8.585], [6.28, 5.552, 6.42], [3.852, 8.416, 7.389], [5.303, 1.534, 5.332], [3.381, 3.003, 6.18], [5.571, 2.79, 7.759], [1.128, 8.597, 5.52], [10.343, 0.581, 12.744], [5.718, 0.02, 5.78], [2.946, 6.941, 5.429], [1.087, 10.486, 19.076], [10.127, 1.214, 15.061], [6.51, 9.233, 20.974], [8.617, 7.893, 18.838], [1.308, 5.244, 19.15], [6.508, 3.986, 20.976], [8.069, 2.672, 18.675], [8.261, 3.66, 22.786], [8.26, 8.911, 22.787], [4.758, 5.1, 21.269], [2.767, 10.236, 17.139], [1.426, 7.652, 18.306], [9.853, 1.615, 18.63], [10.009, 9.234, 20.971], [1.267, 1.218, 22.734], [8.259, 10.349, 21.261], [1.384, 3.925, 17.514], [2.82, 1.105, 18.652], [6.704, 4.494, 18.467], [10.012, 1.259, 20.78], [4.761, 1.218, 22.733], [3.006, 3.987, 20.976], [5.608, 4.136, 14.955], [8.846, 2.568, 14.377], [4.76, 10.348, 21.262], [6.804, 0.216, 16.944], [1.257, 3.658, 22.794], [3.47, 1.359, 14.695], [8.409, 5.242, 19.158], [6.509, 6.51, 20.784], [3.009, 7.764, 22.366], [4.716, 0.424, 19.103], [3.008, 2.511, 22.361], [4.47, 2.71, 15.839], [10.01, 2.513, 22.362], [5.74, 4.388, 12.304], [8.31, 9.147, 17.453], [1.255, 8.911, 22.788], [1.259, 5.098, 21.268], [10.033, 6.493, 18.539], [9.806, 0.144, 17.15], [3.012, 1.264, 20.774], [8.226, 0.082, 19.107], [3.168, 6.417, 18.519], [4.755, 3.658, 22.79], [6.629, 10.323, 15.027], [0.978, 9.344, 17.325], [10.012, 3.983, 20.975], [8.252, 1.221, 22.731], [4.883, 5.238, 19.099], [1.265, 6.47, 22.738], [1.258, 10.35, 21.261], [9.879, 8.083, 16.609], [3.014, 6.514, 20.782], [3.008, 9.238, 20.979], [10.009, 6.51, 20.784], [8.261, 6.47, 22.739], [2.871, 5.219, 17.05], [6.533, 1.255, 18.648], [6.507, 1.26, 20.775], [4.76, 8.907, 22.787], [6.51, 7.762, 22.366], [3.067, 2.537, 17.306], [10.373, 5.219, 16.998], [10.01, 7.766, 22.363], [7.071, 5.398, 16.729], [0.992, 9.839, 15.22], [6.507, 2.512, 22.359], [8.261, 5.1, 21.266], [4.759, 6.467, 22.743], [3.019, 3.68, 14.756], [5.731, 2.842, 17.602], [1.536, 9.119, 12.044], [2.968, 10.107, 15.179], [6.044, 1.628, 14.7], [8.596, 10.096, 14.828], [7.035, 3.065, 13.67], [9.997, 8.608, 14.616], [8.745, 2.895, 9.957], [1.148, 2.534, 18.994], [0.012, 2.477, 16.691], [7.165, 5.788, 12.038], [6.854, 10.152, 11.885], [6.826, 8.304, 16.251], [4.342, 7.648, 17.361], [10.077, 2.625, 12.506], [9.643, 4.706, 14.942], [3.897, 5.282, 13.628]]}, "structure_after_r2SCAN": {"cell_angstrom": [10.5, 10.5, 28.0], "elements": "O Si O Si O O O O O O Si O Si O O O O Si O Si O O O Si O O Si O O O O Si Si Si O O Si O Si O O O O O O O Si Si Si O Si O Si Si O Si O O O O Si O Si Si O O O O O O Si O O Hf O O O O O O O Hf O O Hf O O Hf Hf Hf Hf O O O O O Hf O O O O O Hf O Hf Hf Hf O Hf O Hf Hf O O O Hf O Hf Hf O O O O Hf O O O O O O Hf O O Hf O O Hf O O Hf Hf O O O O Mg O O Mg Mg Mg O O Mg O O O Mg Ca Ca", "tags": "1000110001011011010110111001100111110001110011100010011110000100000001001121121222111222111222112121122121211221121121122122122221122211211222111111111111111111", "positions_angstrom": [[0.519, 2.938, 10.45], [8.499, 0.38, 6.429], [6.005, 5.307, 8.021], [9.253, 5.872, 6.964], [8.334, 2.226, 11.588], [6.871, 1.161, 9.575], [2.183, 1.842, 8.21], [8.112, 10.235, 7.872], [0.698, 2.908, 6.29], [8.456, 8.587, 10.294], [9.8, 2.844, 7.137], [10.16, 6.944, 13.327], [1.006, 1.82, 9.394], [5.594, 0.103, 7.403], [3.478, 3.371, 12.392], [5.421, 9.078, 14.761], [1.512, 9.627, 7.878], [6.997, 8.893, 10.966], [10.091, 1.973, 8.473], [9.378, 7.401, 9.757], [4.49, 3.82, 9.924], [7.318, 10.379, 5.417], [6.151, 9.21, 9.588], [4.815, 3.623, 11.511], [6.582, 7.7, 11.884], [7.854, 5.862, 6.132], [1.434, 7.113, 6.115], [2.736, 0.93, 12.274], [2.864, 8.15, 9.824], [1.994, 0.681, 5.849], [9.397, 4.352, 7.503], [1.623, 7.868, 10.833], [1.436, 0.13, 11.797], [2.931, 2.204, 13.463], [10.393, 4.454, 12.587], [5.85, 6.495, 14.786], [5.011, 2.874, 6.214], [5.503, 6.865, 5.914], [4.252, 7.87, 5.922], [9.299, 6.126, 10.848], [1.464, 6.397, 11.499], [1.206, 0.431, 10.194], [9.069, 6.907, 8.228], [4.816, 9.271, 5.206], [0.343, 8.027, 9.862], [7.838, 5.023, 13.544], [7.004, 1.383, 11.165], [2.5, 8.381, 8.27], [2.096, 2.129, 6.605], [8.59, 2.023, 6.407], [6.887, 5.237, 14.83], [5.71, 4.23, 5.633], [5.738, 3.947, 8.898], [10.472, 5.954, 12.129], [7.118, 3.919, 9.772], [5.92, 7.847, 15.748], [1.341, 2.349, 13.773], [1.685, 7.072, 7.734], [0.053, 6.23, 5.996], [9.991, 10.393, 6.123], [1.025, 9.971, 6.348], [5.776, 2.279, 11.759], [6.66, 10.376, 8.585], [6.28, 5.552, 6.42], [3.852, 8.416, 7.389], [5.303, 1.534, 5.332], [3.381, 3.003, 6.18], [5.571, 2.79, 7.759], [1.128, 8.597, 5.52], [10.612, 0.502, 12.618], [5.718, 0.02, 5.78], [2.946, 6.941, 5.429], [1.853, 10.396, 18.652], [10.607, 1.068, 14.801], [7.282, 9.148, 20.51], [9.332, 7.792, 18.402], [2.119, 5.14, 18.648], [7.28, 3.902, 20.512], [8.787, 2.587, 18.28], [9.033, 3.575, 22.323], [9.032, 8.827, 22.323], [5.53, 5.016, 20.805], [3.48, 10.332, 16.636], [2.195, 7.608, 17.915], [10.575, 1.576, 18.213], [10.781, 9.15, 20.507], [2.039, 1.133, 22.27], [9.031, 10.264, 20.797], [2.146, 3.834, 16.922], [3.554, 1.055, 18.267], [7.457, 4.344, 18.043], [10.784, 1.175, 20.316], [5.533, 1.133, 22.27], [3.778, 3.903, 20.512], [5.858, 3.999, 14.652], [9.246, 2.364, 14.213], [5.533, 10.263, 20.798], [7.487, 0.038, 16.533], [2.029, 3.573, 22.33], [4.063, 1.257, 14.223], [9.164, 5.158, 18.651], [7.282, 6.426, 20.32], [3.781, 7.679, 21.902], [5.461, 0.321, 18.651], [3.781, 2.426, 21.897], [5.06, 2.45, 15.562], [10.782, 2.429, 21.898], [5.426, 4.958, 12.114], [9.032, 9.05, 17.02], [2.027, 8.826, 22.324], [2.031, 5.014, 20.805], [10.8, 6.445, 18.077], [10.566, 0.071, 16.75], [3.784, 1.18, 20.31], [8.986, -0.007, 18.652], [3.887, 6.318, 18.081], [5.527, 3.573, 22.326], [7.259, 10.134, 14.605], [1.752, 9.285, 16.918], [10.784, 3.898, 20.511], [9.024, 1.136, 22.267], [5.622, 5.121, 18.609], [2.038, 6.386, 22.274], [2.03, 10.266, 20.797], [10.659, 7.994, 16.265], [3.786, 6.429, 20.318], [3.78, 9.154, 20.515], [10.781, 6.425, 20.32], [9.033, 6.385, 22.276], [3.532, 5.357, 16.422], [7.269, 1.122, 18.193], [7.28, 1.176, 20.311], [5.533, 8.823, 22.323], [7.282, 7.677, 21.902], [3.977, 2.654, 17.218], [11.159, 5.206, 16.515], [10.782, 7.682, 21.899], [7.757, 5.108, 16.175], [1.692, 9.684, 14.811], [7.279, 2.428, 21.895], [9.033, 5.015, 20.803], [5.532, 6.383, 22.28], [3.236, 3.348, 14.878], [6.53, 2.692, 17.133], [1.674, 9.0, 11.978], [3.636, 9.984, 14.68], [6.607, 1.434, 14.446], [9.23, 9.866, 14.593], [7.532, 2.869, 13.452], [10.665, 8.489, 14.284], [8.974, 3.313, 9.984], [1.876, 2.45, 18.467], [0.567, 2.49, 16.313], [7.114, 5.855, 11.855], [7.042, 10.347, 11.839], [7.51, 8.141, 15.853], [5.048, 7.657, 17.057], [10.374, 2.528, 12.352], [9.904, 4.495, 14.868], [3.933, 5.247, 14.022]]}, "run_times": ["melt and quench of 2 cells with the learned potential PET-MAD, 64 runs (160 atoms): 2,763 to 6,867 s each on 4 vCPUs (AMD EPYC).", "r²SCAN relaxation, 128 runs (160 atoms): 96 to 1,149 s each on 16 vCPUs (AMD EPYC, Intel Xeon).", "HSE06 single point, 4 runs (160 atoms): 396 to 776 s each on 16 vCPUs (AMD EPYC, Intel Xeon)."]}